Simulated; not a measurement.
{"formula": "Pb5ZrTi4O15", "space_group": "Cmm2", "property": "point defect", "of": {"defect": "Ti vacancy", "site": ["Ti", "4e", 0, 0.2991, 0.4461]}, "method": {"name": "r²SCAN supercell at one k-point, searched from several starting structures in PBEsol, corrected for its size, and set against HSE06's band edges", "program": "VASP 6.6.1, with our DFT code for the band edges and the permittivity, and pydefect 0.10.1 for the correction"}, "notes": ["At a charge of −2 or above, the vacancy's holes can bond the anions around it in many ways. So further starting structures brought those anions together, or moved one towards the empty site. The most promising new structures, if any, were also relaxed in r²SCAN, and count where it finds them clearly lower. A still lower one isn't ruled out.", "The remaining notes are on the crystal's structure and ground state.", "The gap in r²SCAN is typically 20 to 30% too narrow, by our tests."], "structure": {"cell": {"a": 5.526, "b": 27.645, "c": 4.381}, "sites": [["Pb", "2a", 0, 0, 0], ["Pb", "4e", 0, 0.2004, -0.0056], ["Pb", "4e", 0, 0.3974, 0.9962], ["Zr", "2b", 0, 0.5, 0.4433], ["Ti", "4e", 0, 0.1025, 0.4478], ["Ti", "4e", 0, 0.2991, 0.4461], ["O", "2b", 0, 0.5, 0.8924], ["O", "4c", 0.25, 0.25, 0.3507], ["O", "4e", 0, 0.103, 0.8459], ["O", "4e", 0, 0.2997, 0.8443], ["O", "8f", 0.2403, 0.0529, 0.3517], ["O", "8f", 0.2484, 0.3485, 0.3477]], "relaxed_in": "r²SCAN", "starting_structure": "a calculated one from the Materials Project"}, "values": {"host_band_gap_eV": 3.21, "stable_charges": [1, 0, -4], "further_charges_may_be_stable": true, "transition_levels": [{"charges": "+1/0", "above_valence_band_eV": 0.35, "below_conduction_band_eV": 2.86}, {"charges": "0/-4", "above_valence_band_eV": 0.56, "below_conduction_band_eV": 2.65}], "formation_energy_with_fermi_level_at_valence_band_top_eV": {"+1": 4.52, "0": 4.87, "-1": 5.43, "-2": 6.45, "-4": 7.1}, "formation_energy_with_fermi_level_in_mid_gap_eV": 0.68, "growth_for_these_energies": {"favours_the_defect": "most", "chemical_potentials_from_elements_at_0_K_eV": {"Ti": -8.03}, "in_equilibrium_with": ["the phases into which the crystal would decompose, in its place", "O₂ gas at 1000 K and 1 bar", "solid PbO from the Materials Project", "solid PbTiO₃ from the Materials Project"]}, "opposite_growth": {"chemical_potentials_from_elements_at_0_K_eV": {"Ti": -5.23}, "in_equilibrium_with": ["the phases into which the crystal would decompose, in its place", "elemental Pb", "solid PbO from the Materials Project", "solid PbTiO₃ from the Materials Project"], "adds_to_formation_energy_eV": 2.79}, "unpaired_electrons": {"+1": 1, "0": 0, "-4": 0}}, "ground_state": {"method": "r²SCAN", "program": "our DFT code", "energy_above_hull_meV_per_atom": 10, "magnetic_order": "none"}, "notes_on_the_results": {"notes": ["Charges from +4 to −4 were calculated, in a supercell of 100 atoms whose images lie 10.4 Å apart. There, at one mean-value k-point, away from Γ, VASP relaxed 58 defect structures with PBEsol, and then, with r²SCAN, the best at each charge that the defect held. A relaxation stops, often at its first step in the second functional, once it is predicted to gain under 4 meV more in the first or 8 meV in the second, and that gain is counted. One that runs out of steps may have up to 50 meV left. The size correction (after Kumagai and Oba) uses a static permittivity of 19 to 84 by axis. Of two sites it is on the one that is lowest at a charge of −4, by 0.24 eV in PBEsol. Its other charges were started only there, and on another site its levels may differ.", "Aligned by the mean electrostatic potential, HSE06's valence-band top lies 0.38 eV below r²SCAN's, and its conduction-band bottom 0.53 eV above r²SCAN's, whose gap is 2.29 eV with the supercell's settings. These values leave out spin–orbit coupling, which narrows the ground state's gap by 0.03 eV. Unless it is said below, a deep level stays put while those edges move, so its depth changes by that edge's shift.", "The level (0/−4) takes more than one electron at once (negative U), and there the charge −1 lies 0.00 eV higher, −2 lies 0.46 eV higher and −3 lies 0.27 eV higher with its hole self-trapped (and its self-interaction taken out).", "At a charge of −4, its 5 nearest O (at first 1.74 to 1.98 Å away) move by 0.2 to 0.5 Å outwards. At a charge of 0, one O atom nearby moves 1.8 Å, into the empty site, and then has 2 O at 1.46 Å. At a charge of +1, with one unpaired electron and 76% of the atoms' spin on three O, one O atom nearby moves 1.8 Å, into the empty site, and then has 2 O at 1.37 Å.", "At a charge of −2 it or the atoms near it can rearrange, but the best such structure that was found misses being stable by 0.46 eV where it comes nearest: one O atom nearby moves 1.4 Å, and then has 1 O at 1.48 Å.", "These energies put the crystal 10 meV per atom above its competing phases of other formulas, which is within the functional's error, so it is taken as level with them, which narrows the chemical potentials' range or fixes them.", "At a charge of 0 the defect can capture an electron from the conduction-band bottom, which frees 2.65 eV. Its luminescence isn't settled, since with the atoms held the charge of −1 didn't stay on the defect, so these numbers are only for information. The atoms then move, by 7.9 amu^½ Å in mass-weighted distance, and give 2.56 eV to phonons, so the emission peaks at 0.09 eV. Of that relaxation, 0.14 eV is the correction for the cell's size, mostly for the ions' polarisation beyond it. The motion and its forces are only those within the cell. By the forces that set off that motion, the phonons' mean energy is 11 meV, and so the Huang–Rhys factor is 225. That makes the band 0.40 eV wide at half its height in the cold, and 0.86 eV at 300 K. The two states' parabolas cross 0.00 eV up, which is the classical barrier to capture without light. Any error in HSE06's gap passes into these energies. This capture is at the level (0/−1), 0.56 eV above the valence-band top and 2.65 eV below the conduction-band bottom. That isn't among the levels above, since the state at a charge of −1 misses being stable by 0.00 eV where it comes nearest. In that state, with one unpaired electron and 80% of the atoms' spin on two O, one O atom nearby moves 1.5 Å, and then has 1 O at 1.36 Å.", "These further numbers aren't settled. States at a charge of +4 and +3 aren't counted, since this method can't put a further, loosely held hole on the same footing as the trapped first one. If they are counted, then by r²SCAN's own states, at +4, +3, +2, +1, 0, −1, −2, −3 and −4, without the trapped one, (+4/+3) lies 0.04 eV above the valence-band top, and (+3/+1) lies 0.18 eV above the valence-band top.", "With the Fermi level at the valence-band top, the formation energy is 6.81 eV at a charge of −3. By these runs that charge is never stable.", "O₂ is taken as no richer than at 1000 K and 1 bar, and all else is at 0 K. With the Fermi level less than 1.43 eV below the conduction-band bottom its energy is below zero, so it would form until it had pushed the Fermi level back.", "The level (+1/0) lies inside r²SCAN's own valence band, and would leave the gap if it moved with that edge to HSE06's. Only the nearest neighbours are listed, so longer bonds may be left out. In such a compound of Pb and Ti, HSE06's gap may be too wide as well as too narrow, and the levels' depths err with it. The edges' error also passes into the formation energies of charged states, and of those with a shallow or localised carrier."], "on_the_method": {"known_error": "This sort of defect wasn't checked systematically, but donors' levels deeper than 0.1 eV were 0.4 eV from measured ones on average, and anion vacancies' 0.6 eV; formation energies were 0.5 eV off for Schottky and Frenkel pairs, nearly all in halides, and a like calculation of neutral oxygen vacancies was 0.8 eV off."}}, "run_times": {"this_property": ["Our DFT code, r²SCAN single point (25 atoms, 30 k-points): 22 s on 4 vCPUs (AMD EPYC).", "Our DFT code, HSE06 single point with band energies (25 atoms, 30 k-points, bands at 4 k-points): 4.1 min on 16 vCPUs (AMD EPYC).", "Our DFT code, r²SCAN single point with band energies (25 atoms, 72 k-points, bands at 4 k-points): 44 s on 4 vCPUs (AMD EPYC).", "Our DFT code, r²SCAN DFPT Γ-point phonons, permittivity and Born charges with their ground state (25 atoms, 30 k-points, further k-points of its own for the field's response): 2.4 min on 16 vCPUs (AMD EPYC).", "Our DFT code, r²SCAN DFPT Γ-point phonons with their ground state (25 atoms, 100 k-points): 3.1 min on 16 vCPUs (AMD EPYC).", "pydefect, finite-size charge corrections, 69 runs: 2 to 12 s each on 4 vCPUs, summing to 3.8 min.", "Its runs, timed or not, include those on the perfect crystal, and any on an element, but not those behind its hull of competing phases."]}}